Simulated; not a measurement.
{"formula": "CaMn2O4", "space_group": "P2_1/m", "property": "effective masses", "method": {"name": "r²SCAN+U without spin–orbit coupling or phonons, as the bare bands' conductivity masses, averaged over each edge's carriers at 300 K", "program": "The DFT code and BoltzTraP2 26.3.1"}, "notes": ["A carrier's mass is the harmonic mean over directions.", "The distance to the next band is the least at one k-point, among the states within 0.1 eV of the edge.", "The moments are held in their order, which a real crystal may have lost at 300 K. Another order, even of nearly the same energy, can halve or double a heavy mass.", "Values are capped at 50 mₑ. A heavier mass is only rough, and the interpolation's noise can make it far too light.", "These masses can depend strongly on the U, and with the same U two codes differed by a quarter in one of our tests. Real carriers in such a crystal may hop as small polarons, which are left out.", "The remaining notes are on the crystal's structure and ground state.", "In our tests on oxides, the gap in r²SCAN with a U missed measured ones by 0.5 eV on average, and was about as often too wide as too narrow.", "r²SCAN+U can choose the wrong magnetic order, or give one to a crystal that really has none."], "caution": "Some of these results are doubtful; see the notes after them.", "values": {"electron_mass_mₑ": 2.2, "electron_masses_by_direction_mₑ": {"at 21° from [101]": 0.83, "at 10° from [10−1]": 9.3, "along b": 15}, "electron_density_of_states_mass_mₑ": 5.2, "effective_density_of_conduction_states_at_300_K_per_cm3": 3e+20, "distance_to_the_next_conduction_band_of_its_spin_eV": 0.0, "hole_mass_mₑ": 4.9, "hole_masses_by_direction_mₑ": {"at 12° from a": 2.0, "at 12° from the normal to the ab plane": 8.5, "along b": "over 50"}, "hole_density_of_states_mass_mₑ": 9.5, "effective_density_of_valence_states_at_300_K_per_cm3": 7.3e+20, "distance_to_the_next_valence_band_of_its_spin_eV": 0.0}, "structure": {"cell": {"a": 5.09, "b": 11.07, "c": 6.188, "beta": 96.24}, "sites": [["Ca", "2e", 0.1324, 0.25, 0.2802], ["Ca", "2e", 0.4986, 0.25, 0.8056], ["Mn", "2a", 0, 0, 0], ["Mn", "2c", 0, 0, 0.5], ["Mn", "4f", 0.4999, 0.0139, 0.2572], ["O", "4f", 0.1729, 0.5983, 0.7259], ["O", "4f", 0.2015, 0.5909, 0.2204], ["O", "4f", 0.3089, 0.1101, 0.0375], ["O", "4f", 0.3164, 0.1014, 0.5367]], "relaxed_in": "r²SCAN+U (U = 1.7 eV on Mn)", "starting_structure": "a calculated one from the Materials Project"}, "ground_state": {"method": "r²SCAN+U", "program": "dft", "energy_above_hull_meV_per_atom": 41, "magnetic_order": "antiferromagnetic"}, "notes_on_the_results": {"notes": ["Holes: 2.02 mₑ at 12° from a, 8.47 at 12° from the normal to the ab plane and 990 along b, with a harmonic mean of 4.89. Their density-of-states mass, with all bands and valleys, is 9.45 mₑ. Two bands of one spin meet at the edge, to within 5 meV.", "The gap of these bands, 1.84 eV, is well under HSE06's, 3.32, but HSE06 can overstate the gaps of such compounds, so either may be the nearer.", "The magnetic cell is twice as large as the crystal's primitive cell. That folds the bands, so the next band can be the same one, brought from another wavevector.", "The remaining notes are on the crystal's structure and ground state.", "The crystal's relaxation began in space group P-1 with 28 atoms in the primitive cell, and ended within 0.03 Å of the higher symmetry of space group P2_1/m.", "The crystal lies 41 meV per atom above another structure of this formula, a measured one (COD 9012372) in space group Pbcm."], "on_the_method": {"known_error": "We have no test on magnets or on bands as narrow as its holes', whose masses depend strongly on the functional and the U, and whose real carriers often hop as small polarons."}}, "run_times": {"this_property": ["r²SCAN+U single point with band energies, 9 runs (56 atoms, 60 k-points, spin-polarised): from 45 s (bands at 1 k-point) to 10 min (bands at 160 k-points) on 16 vCPUs, summing to 47 min.", "BoltzTraP2, band interpolation and Boltzmann transport (56 atoms, 24 bands, 465 irreducible k-points): 7 s on 4 vCPUs (AMD EPYC).", "Together these used 13 vCPU-hours."]}}